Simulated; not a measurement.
{"series": "On fluorides and fluorinated surfaces, a metal atom takes 2 CF₃COO in exchange for the surface's halide", "what_changes": "the surface", "about": "These values are gathered from the members' own records, and the series may have further members that aren't given here. A pair of members is compared in the methods that have both. The methods disagree on it if two put it in opposite orders, each by more than any stated margin, and it's otherwise too close to tell if one is within that margin. Signs are counted likewise. A percentage is null where the mean size is within the margin. Agreement between methods doesn't show that they're right.", "quantities": [{"quantity": "the energy to take up the last ligand from its acid, in eV", "methods_and_checks": ["A model of a step in thermal atomic layer etching. Materials and reagents are varied systematically, so this pair needn't be a known or workable etch. Each value is the energy of its equation's right side less the left, so a large positive one is a very unfavourable step. What isn't in square brackets is a gas. Each gas is the one written molecule, though some would condense or form dimers, as those of Al and Ga do strongly. Plane-wave PAW DFT, with no zero-point terms. Learned potentials proposed the structures, r²SCAN+rVV10 converged them, and any other method is a single point on those. RPBE has no dispersion term, so can put a state that dispersion binds, as it does a large adsorbed molecule, far too high. This sort missed our check against the temperatures at which chlorosilanes and TiCl₄ begin to etch fluoride powders, which tests only an order. Over 17 cases, the energy of an atom's whole removal from one flat face in r²SCAN+rVV10 put 28 of 38 like pairs (74%) in the measured order, where the mark was 75% and chance gives 50%. Those cases rest on seven slabs, and no other ligand or sort of surface was tested. With two or more ligands on the atom, one search alone can miss a far lower form. "], "members": [{"member": "GaF₃(01-12) at its fivefold site", "note": "[Ga with 1 CF₃COO] + CF₃COOH → [Ga with 2 CF₃COO] + HF. By a learned potential, the surface with 2 CF₃COO on its Ga atom and 2 F fewer is metastable by about 1.0 eV.", "r²SCAN+rVV10": -0.2, "HSE06-D3(BJ)": 0.11, "rev-vdW-DF2": 0.01, "RPBE": 1.02, "ωB97M-V": -0.2}, {"member": "HfF₄(100)", "note": "[Hf with 1 CF₃COO] + CF₃COOH → [Hf with 2 CF₃COO] + HF.", "r²SCAN+rVV10": -0.33, "HSE06-D3(BJ)": -0.23, "rev-vdW-DF2": -0.09, "RPBE": 0.68}, {"member": "InF₃(01-12)", "note": "[In with 1 CF₃COO] + CF₃COOH → [In with 2 CF₃COO] + HF. By a learned potential, the surface with 2 CF₃COO on its In atom and 2 F fewer is metastable by about 0.8 eV.", "r²SCAN+rVV10": -0.11, "HSE06-D3(BJ)": 0.09, "rev-vdW-DF2": 0.06, "RPBE": 0.87, "ωB97M-V": -0.08}, {"member": "LaF₃(0001)", "note": "[La with 1 CF₃COO] + CF₃COOH → [La with 2 CF₃COO] + HF.", "r²SCAN+rVV10": -0.39, "HSE06-D3(BJ)": -0.36, "rev-vdW-DF2": -0.27, "RPBE": 0.4, "ωB97M-V": -0.45}, {"member": "MgF₂(110)", "note": "[Mg with 1 CF₃COO] + CF₃COOH → [Mg with 2 CF₃COO] + HF. By a learned potential, the surface with 2 CF₃COO on its Mg atom and 2 F fewer is metastable by about 0.7 eV.", "r²SCAN+rVV10": 0.21, "HSE06-D3(BJ)": 0.2, "rev-vdW-DF2": 0.25, "RPBE": 0.59, "ωB97M-V": 0.15}, {"member": "ScF₃(100) at its fivefold site", "note": "[Sc with 1 CF₃COO] + CF₃COOH → [Sc with 2 CF₃COO] + HF. By a learned potential, the surface with 2 CF₃COO on its Sc atom and 2 F fewer is metastable by about 0.7 eV. Its own record lists a doubt.", "r²SCAN+rVV10": -0.19, "HSE06-D3(BJ)": -0.04, "rev-vdW-DF2": 0.04, "RPBE": 0.82, "ωB97M-V": -0.2}, {"member": "SnF₄(001)", "note": "[Sn with 1 CF₃COO] + CF₃COOH → [Sn with 2 CF₃COO] + HF. By DFT, the surface with 2 CF₃COO on its Sn atom and 2 F fewer is metastable by about 0.3 eV.", "r²SCAN+rVV10": 0.39, "HSE06-D3(BJ)": 0.6, "ωB97M-V": 0.41}, {"member": "SrF₂(111)", "note": "[Sr with 1 CF₃COO] + CF₃COOH → [Sr with 2 CF₃COO] + HF.", "r²SCAN+rVV10": -0.18, "HSE06-D3(BJ)": -0.18, "rev-vdW-DF2": -0.08, "RPBE": 0.45, "ωB97M-V": -0.2}, {"member": "ZnF₂(110)", "note": "[Zn with 1 CF₃COO] + CF₃COOH → [Zn with 2 CF₃COO] + HF. By a learned potential, the surface with 2 CF₃COO on its Zn atom and 2 F fewer is metastable by about 0.5 eV.", "r²SCAN+rVV10": -0.1, "HSE06-D3(BJ)": 0.1, "rev-vdW-DF2": 0.09, "RPBE": 0.96, "ωB97M-V": -0.08}, {"member": "fluorinated monoclinic HfO₂(-111), with 18.3 F per nm²", "note": "[Hf with 1 CF₃COO] + CF₃COOH → [Hf with 2 CF₃COO] + HF. It starts from a rebuilt surface, 1.19 eV below the prepared one in r²SCAN+rVV10, in which the Hf atom has already come out onto the surface, 6.3 Å from its site, and has 6 F as neighbours. An O and an F have also traded sites 8 Å from that atom, which gives 0.2 eV of that gain. With 1 CF₃COO, 1 of the surface's own O has changed site. That state's energy includes this, on which the methods can differ much. With 1 CF₃COO, the Hf atom has moved 6.6 Å from its place in the rebuilt surface. With 2 CF₃COO, 1 of the surface's own O has changed site. That state's energy includes this, on which the methods can differ much. With 2 CF₃COO, the Hf atom has moved 5.9 Å from its place in the rebuilt surface. The whole face can rebuild to a lower form. Its own record lists a doubt.", "r²SCAN+rVV10": -0.2, "HSE06-D3(BJ)": -0.3, "rev-vdW-DF2": -0.05, "ωB97M-V": -0.2}, {"member": "fluorinated monoclinic ZrO₂(-111), with 18.0 F per nm²", "note": "[Zr with 1 CF₃COO] + CF₃COOH → [Zr with 2 CF₃COO] + HF. It starts from a rebuilt surface, 0.85 eV below the prepared one in r²SCAN+rVV10, in which the Zr atom has already come out onto the surface, 6.4 Å from its site, and has 6 F as neighbours. An O and an F have also traded sites 8 Å from that atom, which gives 0.2 eV of that gain. With 1 CF₃COO, 1 of the surface's own O has changed site. That state's energy includes this, on which the methods can differ much. With 1 CF₃COO, the Zr atom has moved 6.7 Å from its place in the rebuilt surface. With 2 CF₃COO, 1 of the surface's own O has changed site. That state's energy includes this, on which the methods can differ much. With 2 CF₃COO, the Zr atom has moved 6.0 Å from its place in the rebuilt surface. The whole face can rebuild to a lower form. Its own record lists a doubt.", "r²SCAN+rVV10": -0.19, "HSE06-D3(BJ)": -0.34, "rev-vdW-DF2": -0.1, "RPBE": 0.36, "ωB97M-V": -0.21}, {"member": "fluorinated rutile SnO₂(110), with 9.3 F per nm²", "note": "[Sn with 1 CF₃COO] + CF₃COOH → [Sn with 2 CF₃COO] + HF. With 2 CF₃COO, 2 of the surface's own O have changed site. That state's energy includes this, on which the methods can differ much. By a learned potential, the surface with 2 CF₃COO on its Sn atom and 2 F fewer is metastable by about 2.2 eV. Its own record lists a doubt.", "r²SCAN+rVV10": 0.56, "HSE06-D3(BJ)": 0.58, "rev-vdW-DF2": 0.54, "RPBE": 0.74}, {"member": "fluorinated wurtzite ZnO(10-10), with 11.9 F per nm²", "note": "[Zn with 1 CF₃COO] + CF₃COOH → [Zn with 2 CF₃COO] + HF. With 1 CF₃COO, 1 of the surface's own O has changed site. That state's energy includes this, on which the methods can differ much. With 1 CF₃COO, the Zn atom has moved 4.9 Å from its site, and is already partly removed. With 2 CF₃COO, 1 of the surface's own O has changed site. That state's energy includes this, on which the methods can differ much. With 2 CF₃COO, the Zn atom has moved 4.3 Å from its site, and is already partly removed. The whole face can rebuild to a lower form.", "r²SCAN+rVV10": -0.65, "HSE06-D3(BJ)": -0.56, "rev-vdW-DF2": -0.58, "RPBE": 0.05, "ωB97M-V": -0.7}, {"member": "fluorinated α-Al₂O₃(0001), with 10.2 F per nm²", "note": "[Al with 1 CF₃COO] + CF₃COOH → [Al with 2 CF₃COO] + HF. It starts from a rebuilt surface, 0.97 eV below the prepared one in r²SCAN+rVV10, in which the Al atom has moved 5.5 Å and has 3 F and 3 O as neighbours. Its own record lists a doubt.", "r²SCAN+rVV10": -0.26, "HSE06-D3(BJ)": -0.29, "rev-vdW-DF2": -0.2, "RPBE": 0.32, "ωB97M-V": -0.32}, {"member": "fluorinated α-Al₂O₃(0001), with 15.3 F per nm²", "note": "[Al with 1 CF₃COO] + CF₃COOH → [Al with 2 CF₃COO] + HF. By a learned potential, the surface with 2 CF₃COO on its Al atom and 2 F fewer is metastable by about 0.7 eV. Its own record lists a doubt.", "r²SCAN+rVV10": 0.93, "HSE06-D3(BJ)": 0.98, "rev-vdW-DF2": 1.01, "RPBE": 1.79, "ωB97M-V": 0.84}, {"member": "fluorinated β-Ga₂O₃(010), with 11.6 F per nm²", "note": "[Ga with 1 CF₃COO] + CF₃COOH → [Ga with 2 CF₃COO] + HF. The whole face can rebuild to a lower form.", "r²SCAN+rVV10": -0.45, "HSE06-D3(BJ)": -0.38, "rev-vdW-DF2": -0.25, "RPBE": 0.43, "ωB97M-V": -0.44}, {"member": "α-AlF₃(01-12) at its fivefold site", "note": "[Al with 1 CF₃COO] + CF₃COOH → [Al with 2 CF₃COO] + HF. By a learned potential, the surface with 2 CF₃COO on its Al atom and 2 F fewer is metastable by about 1.4 eV.", "r²SCAN+rVV10": 0.22, "HSE06-D3(BJ)": 0.52, "rev-vdW-DF2": 0.38, "RPBE": 1.37, "ωB97M-V": 0.19}, {"member": "α-AlF₃(01-12) at its sixfold site", "note": "[Al with 1 CF₃COO] + CF₃COOH → [Al with 2 CF₃COO] + HF. By a learned potential, the surface with 2 CF₃COO on its Al atom and 2 F fewer is metastable by about 1.1 eV.", "r²SCAN+rVV10": -0.09, "HSE06-D3(BJ)": 0.11, "rev-vdW-DF2": 0.1, "RPBE": 0.96, "ωB97M-V": -0.1}, {"member": "α-AlF₃(01-12) with one added AlF₃ unit", "note": "[Al with 1 CF₃COO] + CF₃COOH → [Al with 2 CF₃COO] + HF. With 1 CF₃COO, the Al atom has moved 4.6 Å from its site. By a learned potential, the surface with 1 CF₃COO on its Al atom and 1 F fewer is metastable by about 0.6 eV.", "r²SCAN+rVV10": -0.61, "HSE06-D3(BJ)": -0.39, "rev-vdW-DF2": -0.36, "RPBE": 0.48}, {"member": "β-ZrF₄(100)", "note": "[Zr with 1 CF₃COO] + CF₃COOH → [Zr with 2 CF₃COO] + HF.", "r²SCAN+rVV10": -0.25, "HSE06-D3(BJ)": -0.17, "rev-vdW-DF2": -0.03, "RPBE": 0.73, "ωB97M-V": -0.28}, {"member": "β-ZrF₄(100) with one added ZrF₄ unit", "note": "[Zr with 1 CF₃COO] + CF₃COOH → [Zr with 2 CF₃COO] + HF. It starts from a rebuilt surface, 0.06 eV below the prepared one in r²SCAN+rVV10, in which the Zr atom has 6 F as neighbours. HSE06-D3(BJ), rev-vdW-DF2 and above all RPBE put the prepared surface below the rebuilt one, which shifts their values wherever only one side is rebuilt. With 1 CF₃COO, 1 of the surface's own F has gone to a new site, and that state's energy includes this, on which the methods can differ much.", "r²SCAN+rVV10": -0.39, "HSE06-D3(BJ)": -0.23, "rev-vdW-DF2": -0.23, "ωB97M-V": -0.45}]}, {"quantity": "the energy for the atom to leave with its ligands, in eV", "methods_and_checks": ["A model of a step in thermal atomic layer etching. Materials and reagents are varied systematically, so this pair needn't be a known or workable etch. Each value is the energy of its equation's right side less the left, so a large positive one is a very unfavourable step. What isn't in square brackets is a gas. Each gas is the one written molecule, though some would condense or form dimers, as those of Al and Ga do strongly. Plane-wave PAW DFT, with no zero-point terms. Learned potentials proposed the structures, r²SCAN+rVV10 converged them, and any other method is a single point on those. RPBE has no dispersion term, so can put a state that dispersion binds, as it does a large adsorbed molecule, far too high. This sort missed our check against the temperatures at which chlorosilanes and TiCl₄ begin to etch fluoride powders, which tests only an order. Over 17 cases, the energy of an atom's whole removal from one flat face in r²SCAN+rVV10 put 28 of 38 like pairs (74%) in the measured order, where the mark was 75% and chance gives 50%. Those cases rest on seven slabs, and no other ligand or sort of surface was tested. With two or more ligands on the atom, one search alone can miss a far lower form. "], "members": [{"member": "GaF₃(01-12) at its fivefold site", "note": "[Ga with 2 CF₃COO] → [vacancy] + GaF(CF₃COO)₂. By a learned potential, the surface with 2 CF₃COO on its Ga atom and 2 F fewer is metastable by about 1.0 eV. In r²SCAN+rVV10 the vacancy can heal by 1.1 eV.", "r²SCAN+rVV10": 5.58, "HSE06-D3(BJ)": 4.73, "rev-vdW-DF2": 4.29, "RPBE": 1.5, "ωB97M-V": 5.44}, {"member": "HfF₄(100)", "note": "[Hf with 2 CF₃COO] → [vacancy] + HfF₂(CF₃COO)₂.", "r²SCAN+rVV10": 4.83, "HSE06-D3(BJ)": 4.3, "rev-vdW-DF2": 3.56, "RPBE": 0.55, "ωB97M-V": 4.87}, {"member": "InF₃(01-12)", "note": "[In with 2 CF₃COO] → [vacancy] + InF(CF₃COO)₂. By a learned potential, the surface with 2 CF₃COO on its In atom and 2 F fewer is metastable by about 0.8 eV.", "r²SCAN+rVV10": 4.65, "HSE06-D3(BJ)": 4.12, "rev-vdW-DF2": 3.57, "RPBE": 1.34, "ωB97M-V": 4.53}, {"member": "LaF₃(0001)", "note": "[La with 2 CF₃COO] → [vacancy] + LaF(CF₃COO)₂.", "r²SCAN+rVV10": 6.57, "HSE06-D3(BJ)": 6.03, "rev-vdW-DF2": 5.45, "RPBE": 2.09, "ωB97M-V": 6.81}, {"member": "MgF₂(110)", "note": "[Mg with 2 CF₃COO] → [vacancy] + Mg(CF₃COO)₂. By a learned potential, the surface with 2 CF₃COO on its Mg atom and 2 F fewer is metastable by about 0.7 eV. In r²SCAN+rVV10 the vacancy can heal by 1.0 eV.", "r²SCAN+rVV10": 5.51, "HSE06-D3(BJ)": 5.26, "rev-vdW-DF2": 4.75, "RPBE": 2.99, "ωB97M-V": 5.41}, {"member": "ScF₃(100) at its fivefold site", "note": "[Sc with 2 CF₃COO] → [vacancy] + ScF(CF₃COO)₂. By a learned potential, the surface with 2 CF₃COO on its Sc atom and 2 F fewer is metastable by about 0.7 eV. In r²SCAN+rVV10 the vacancy can heal by 0.5 eV. Its own record lists a doubt.", "r²SCAN+rVV10": 5.52, "HSE06-D3(BJ)": 5.85, "rev-vdW-DF2": 5.02, "RPBE": 3.82, "ωB97M-V": 5.66}, {"member": "SnF₄(001)", "note": "[Sn with 2 CF₃COO] → [vacancy] + SnF₂(CF₃COO)₂. By DFT, the surface with 2 CF₃COO on its Sn atom and 2 F fewer is metastable by about 0.3 eV.", "r²SCAN+rVV10": 3.75, "HSE06-D3(BJ)": 3.08, "RPBE": 0.07, "ωB97M-V": 3.59}, {"member": "SrF₂(111)", "note": "[Sr with 2 CF₃COO] → [vacancy] + Sr(CF₃COO)₂.", "r²SCAN+rVV10": 6.01, "HSE06-D3(BJ)": 5.89, "rev-vdW-DF2": 5.4, "RPBE": 3.46, "ωB97M-V": 6.05}, {"member": "ZnF₂(110)", "note": "[Zn with 2 CF₃COO] → [vacancy] + Zn(CF₃COO)₂. By a learned potential, the surface with 2 CF₃COO on its Zn atom and 2 F fewer is metastable by about 0.5 eV. In r²SCAN+rVV10 the vacancy can heal by 0.7 eV.", "r²SCAN+rVV10": 4.3, "HSE06-D3(BJ)": 3.59, "rev-vdW-DF2": 3.21, "RPBE": 0.7, "ωB97M-V": 4.13}, {"member": "fluorinated monoclinic HfO₂(-111), with 18.3 F per nm²", "note": "[Hf with 2 CF₃COO] → [vacancy] + HfF₂(CF₃COO)₂. It starts from a rebuilt surface, 1.19 eV below the prepared one in r²SCAN+rVV10, in which the Hf atom has already come out onto the surface, 6.3 Å from its site, and has 6 F as neighbours. An O and an F have also traded sites 8 Å from that atom, which gives 0.2 eV of that gain. With 2 CF₃COO, 1 of the surface's own O has changed site. That state's energy includes this, on which the methods can differ much. With 2 CF₃COO, the Hf atom has moved 5.9 Å from its place in the rebuilt surface. The whole face can rebuild to a lower form. Its own record lists a doubt.", "r²SCAN+rVV10": 3.8, "HSE06-D3(BJ)": 3.62, "rev-vdW-DF2": 2.85, "ωB97M-V": 3.87}, {"member": "fluorinated monoclinic ZrO₂(-111), with 18.0 F per nm²", "note": "[Zr with 2 CF₃COO] → [vacancy] + ZrF₂(CF₃COO)₂. It starts from a rebuilt surface, 0.85 eV below the prepared one in r²SCAN+rVV10, in which the Zr atom has already come out onto the surface, 6.4 Å from its site, and has 6 F as neighbours. An O and an F have also traded sites 8 Å from that atom, which gives 0.2 eV of that gain. With 2 CF₃COO, 1 of the surface's own O has changed site. That state's energy includes this, on which the methods can differ much. With 2 CF₃COO, the Zr atom has moved 6.0 Å from its place in the rebuilt surface. The whole face can rebuild to a lower form. Its own record lists a doubt.", "r²SCAN+rVV10": 3.68, "HSE06-D3(BJ)": 3.69, "rev-vdW-DF2": 2.9, "RPBE": 0.34, "ωB97M-V": 3.85}, {"member": "fluorinated rutile SnO₂(110), with 9.3 F per nm²", "note": "[Sn with 2 CF₃COO] → [vacancy] + SnF₂(CF₃COO)₂. With 2 CF₃COO, 2 of the surface's own O have changed site. That state's energy includes this, on which the methods can differ much. By a learned potential, the surface with 2 CF₃COO on its Sn atom and 2 F fewer is metastable by about 2.2 eV. Its own record lists a doubt.", "r²SCAN+rVV10": 4.96, "HSE06-D3(BJ)": 4.86, "rev-vdW-DF2": 3.81, "RPBE": 1.5, "ωB97M-V": 5.09}, {"member": "fluorinated wurtzite ZnO(10-10), with 11.9 F per nm²", "note": "[Zn with 2 CF₃COO] → [vacancy] + Zn(CF₃COO)₂. With 2 CF₃COO, 1 of the surface's own O has changed site. That state's energy includes this, on which the methods can differ much. With 2 CF₃COO, the Zn atom has moved 4.3 Å from its site, and is already partly removed. Around the vacancy, 1 of the surface's own O has changed site. That state's energy includes this, on which the methods can differ much. The whole face can rebuild to a lower form.", "r²SCAN+rVV10": 3.63, "HSE06-D3(BJ)": 3.18, "rev-vdW-DF2": 2.75, "RPBE": 0.66, "ωB97M-V": 3.54}, {"member": "fluorinated α-Al₂O₃(0001), with 10.2 F per nm²", "note": "[Al with 2 CF₃COO] → [vacancy] + AlF(CF₃COO)₂. It starts from a rebuilt surface, 0.97 eV below the prepared one in r²SCAN+rVV10, in which the Al atom has moved 5.5 Å and has 3 F and 3 O as neighbours. Its own record lists a doubt.", "r²SCAN+rVV10": 5.42, "HSE06-D3(BJ)": 5.37, "rev-vdW-DF2": 4.83, "RPBE": 3.22, "ωB97M-V": 5.36}, {"member": "fluorinated α-Al₂O₃(0001), with 15.3 F per nm²", "note": "[Al with 2 CF₃COO] → [vacancy] + AlF(CF₃COO)₂. By a learned potential, the surface with 2 CF₃COO on its Al atom and 2 F fewer is metastable by about 0.7 eV. Its own record lists a doubt.", "r²SCAN+rVV10": 3.0, "HSE06-D3(BJ)": 2.74, "rev-vdW-DF2": 2.18, "RPBE": -0.56, "ωB97M-V": 3.02}, {"member": "fluorinated β-Ga₂O₃(010), with 11.6 F per nm²", "note": "[Ga with 2 CF₃COO] → [vacancy] + GaF(CF₃COO)₂. In r²SCAN+rVV10 the vacancy can heal by 1.2 eV. The whole face can rebuild to a lower form.", "r²SCAN+rVV10": 5.99, "HSE06-D3(BJ)": 5.34, "rev-vdW-DF2": 4.76, "RPBE": 2.06, "ωB97M-V": 5.98}, {"member": "α-AlF₃(01-12) at its fivefold site", "note": "[Al with 2 CF₃COO] → [vacancy] + AlF(CF₃COO)₂. By a learned potential, the surface with 2 CF₃COO on its Al atom and 2 F fewer is metastable by about 1.4 eV. In r²SCAN+rVV10 the vacancy can heal by 0.7 eV.", "r²SCAN+rVV10": 6.45, "HSE06-D3(BJ)": 5.64, "rev-vdW-DF2": 5.33, "RPBE": 2.45, "ωB97M-V": 6.3}, {"member": "α-AlF₃(01-12) at its sixfold site", "note": "[Al with 2 CF₃COO] → [vacancy] + AlF(CF₃COO)₂. By a learned potential, the surface with 2 CF₃COO on its Al atom and 2 F fewer is metastable by about 1.1 eV. In r²SCAN+rVV10 the vacancy can heal by 0.8 eV.", "r²SCAN+rVV10": 6.83, "HSE06-D3(BJ)": 6.11, "rev-vdW-DF2": 5.68, "RPBE": 2.95, "ωB97M-V": 6.64}, {"member": "α-AlF₃(01-12) with one added AlF₃ unit", "note": "[Al with 2 CF₃COO] → [vacancy] + AlF(CF₃COO)₂.", "r²SCAN+rVV10": 4.54, "HSE06-D3(BJ)": 4.0, "rev-vdW-DF2": 3.76, "RPBE": 1.68, "ωB97M-V": 4.39}, {"member": "β-ZrF₄(100)", "note": "[Zr with 2 CF₃COO] → [vacancy] + ZrF₂(CF₃COO)₂.", "r²SCAN+rVV10": 4.55, "HSE06-D3(BJ)": 4.12, "rev-vdW-DF2": 3.38, "RPBE": 0.36, "ωB97M-V": 4.61}, {"member": "β-ZrF₄(100) with one added ZrF₄ unit", "note": "[Zr with 2 CF₃COO] → [vacancy] + ZrF₂(CF₃COO)₂. It starts from a rebuilt surface, 0.06 eV below the prepared one in r²SCAN+rVV10, in which the Zr atom has 6 F as neighbours. HSE06-D3(BJ), rev-vdW-DF2 and above all RPBE put the prepared surface below the rebuilt one, which shifts their values wherever only one side is rebuilt.", "r²SCAN+rVV10": 3.48, "HSE06-D3(BJ)": 2.91, "rev-vdW-DF2": 2.52, "RPBE": -0.23, "ωB97M-V": 3.55}]}, {"quantity": "the energy of the whole removal from this site, in eV", "methods_and_checks": ["A model of a step in thermal atomic layer etching. Materials and reagents are varied systematically, so this pair needn't be a known or workable etch. Each value is the energy of its equation's right side less the left, so a large positive one is a very unfavourable step. What isn't in square brackets is a gas. Each gas is the one written molecule, though some would condense or form dimers, as those of Al and Ga do strongly. Plane-wave PAW DFT, with no zero-point terms. Learned potentials proposed the structures, r²SCAN+rVV10 converged them, and any other method is a single point on those. RPBE has no dispersion term, so can put a state that dispersion binds, as it does a large adsorbed molecule, far too high. This sort missed our check against the temperatures at which chlorosilanes and TiCl₄ begin to etch fluoride powders, which tests only an order. Over 17 cases, the energy of an atom's whole removal from one flat face in r²SCAN+rVV10 put 28 of 38 like pairs (74%) in the measured order, where the mark was 75% and chance gives 50%. Those cases rest on seven slabs, and no other ligand or sort of surface was tested. With two or more ligands on the atom, one search alone can miss a far lower form. "], "members": [{"member": "GaF₃(01-12) at its fivefold site", "note": "[surface] + 2 CF₃COOH → [vacancy] + GaF(CF₃COO)₂ + 2 HF. In r²SCAN+rVV10 the vacancy can heal by 1.1 eV.", "r²SCAN+rVV10": 4.32, "HSE06-D3(BJ)": 3.86, "rev-vdW-DF2": 3.43, "RPBE": 2.21, "ωB97M-V": 4.17}, {"member": "HfF₄(100)", "note": "[surface] + 2 CF₃COOH → [vacancy] + HfF₂(CF₃COO)₂ + 2 HF.", "r²SCAN+rVV10": 4.01, "HSE06-D3(BJ)": 3.64, "rev-vdW-DF2": 3.2, "RPBE": 1.65, "ωB97M-V": 3.99}, {"member": "InF₃(01-12)", "note": "[surface] + 2 CF₃COOH → [vacancy] + InF(CF₃COO)₂ + 2 HF.", "r²SCAN+rVV10": 3.87, "HSE06-D3(BJ)": 3.5, "rev-vdW-DF2": 3.02, "RPBE": 1.92, "ωB97M-V": 3.76}, {"member": "LaF₃(0001)", "note": "[surface] + 2 CF₃COOH → [vacancy] + LaF(CF₃COO)₂ + 2 HF.", "r²SCAN+rVV10": 5.91, "HSE06-D3(BJ)": 5.43, "rev-vdW-DF2": 5.04, "RPBE": 2.98, "ωB97M-V": 6.03}, {"member": "MgF₂(110)", "note": "[surface] + 2 CF₃COOH → [vacancy] + Mg(CF₃COO)₂ + 2 HF. In r²SCAN+rVV10 the vacancy can heal by 1.0 eV.", "r²SCAN+rVV10": 5.26, "HSE06-D3(BJ)": 5.0, "rev-vdW-DF2": 4.64, "RPBE": 3.69, "ωB97M-V": 5.07}, {"member": "ScF₃(100) at its fivefold site", "note": "[surface] + 2 CF₃COOH → [vacancy] + ScF(CF₃COO)₂ + 2 HF. In r²SCAN+rVV10 the vacancy can heal by 0.5 eV. Its own record lists a doubt.", "r²SCAN+rVV10": 4.57, "HSE06-D3(BJ)": 5.07, "rev-vdW-DF2": 4.45, "RPBE": 4.47, "ωB97M-V": 4.64}, {"member": "SnF₄(001)", "note": "[surface] + 2 CF₃COOH → [vacancy] + SnF₂(CF₃COO)₂ + 2 HF.", "r²SCAN+rVV10": 4.22, "HSE06-D3(BJ)": 3.82, "rev-vdW-DF2": 3.05, "RPBE": 1.58, "ωB97M-V": 4.05}, {"member": "SrF₂(111)", "note": "[surface] + 2 CF₃COOH → [vacancy] + Sr(CF₃COO)₂ + 2 HF.", "r²SCAN+rVV10": 5.68, "HSE06-D3(BJ)": 5.51, "rev-vdW-DF2": 5.26, "RPBE": 4.24, "ωB97M-V": 5.7}, {"member": "ZnF₂(110)", "note": "[surface] + 2 CF₃COOH → [vacancy] + Zn(CF₃COO)₂ + 2 HF. In r²SCAN+rVV10 the vacancy can heal by 0.7 eV.", "r²SCAN+rVV10": 3.55, "HSE06-D3(BJ)": 3.11, "rev-vdW-DF2": 2.79, "RPBE": 1.68, "ωB97M-V": 3.38}, {"member": "fluorinated monoclinic HfO₂(-111), with 18.3 F per nm²", "note": "[surface] + 2 CF₃COOH → [vacancy] + HfF₂(CF₃COO)₂ + 2 HF. It starts from a rebuilt surface, 1.19 eV below the prepared one in r²SCAN+rVV10, in which the Hf atom has already come out onto the surface, 6.3 Å from its site, and has 6 F as neighbours. An O and an F have also traded sites 8 Å from that atom, which gives 0.2 eV of that gain. The whole face can rebuild to a lower form. Its own record lists a doubt.", "r²SCAN+rVV10": 3.14, "HSE06-D3(BJ)": 3.0, "rev-vdW-DF2": 2.69, "RPBE": 1.87, "ωB97M-V": 3.18}, {"member": "fluorinated monoclinic ZrO₂(-111), with 18.0 F per nm²", "note": "[surface] + 2 CF₃COOH → [vacancy] + ZrF₂(CF₃COO)₂ + 2 HF. It starts from a rebuilt surface, 0.85 eV below the prepared one in r²SCAN+rVV10, in which the Zr atom has already come out onto the surface, 6.4 Å from its site, and has 6 F as neighbours. An O and an F have also traded sites 8 Å from that atom, which gives 0.2 eV of that gain. The whole face can rebuild to a lower form. Its own record lists a doubt.", "r²SCAN+rVV10": 3.09, "HSE06-D3(BJ)": 2.95, "rev-vdW-DF2": 2.66, "RPBE": 1.8, "ωB97M-V": 3.11}, {"member": "fluorinated rutile SnO₂(110), with 9.3 F per nm²", "note": "[surface] + 2 CF₃COOH → [vacancy] + SnF₂(CF₃COO)₂ + 2 HF. Its own record lists a doubt.", "r²SCAN+rVV10": 5.61, "HSE06-D3(BJ)": 5.52, "rev-vdW-DF2": 4.46, "RPBE": 2.78, "ωB97M-V": 5.74}, {"member": "fluorinated wurtzite ZnO(10-10), with 11.9 F per nm²", "note": "[surface] + 2 CF₃COOH → [vacancy] + Zn(CF₃COO)₂ + 2 HF. Around the vacancy, 1 of the surface's own O has changed site. That state's energy includes this, on which the methods can differ much. The whole face can rebuild to a lower form.", "r²SCAN+rVV10": 2.28, "HSE06-D3(BJ)": 2.11, "rev-vdW-DF2": 1.91, "RPBE": 1.26, "ωB97M-V": 2.2}, {"member": "fluorinated α-Al₂O₃(0001), with 10.2 F per nm²", "note": "[surface] + 2 CF₃COOH → [vacancy] + AlF(CF₃COO)₂ + 2 HF. It starts from a rebuilt surface, 0.97 eV below the prepared one in r²SCAN+rVV10, in which the Al atom has moved 5.5 Å and has 3 F and 3 O as neighbours. Its own record lists a doubt.", "r²SCAN+rVV10": 4.37, "HSE06-D3(BJ)": 4.21, "rev-vdW-DF2": 3.93, "RPBE": 3.08, "ωB97M-V": 4.25}, {"member": "fluorinated α-Al₂O₃(0001), with 15.3 F per nm²", "note": "[surface] + 2 CF₃COOH → [vacancy] + AlF(CF₃COO)₂ + 2 HF. Its own record lists a doubt.", "r²SCAN+rVV10": 4.77, "HSE06-D3(BJ)": 4.53, "rev-vdW-DF2": 4.05, "RPBE": 2.67, "ωB97M-V": 4.61}, {"member": "fluorinated β-Ga₂O₃(010), with 11.6 F per nm²", "note": "[surface] + 2 CF₃COOH → [vacancy] + GaF(CF₃COO)₂ + 2 HF. In r²SCAN+rVV10 the vacancy can heal by 1.2 eV. The whole face can rebuild to a lower form.", "r²SCAN+rVV10": 4.53, "HSE06-D3(BJ)": 3.98, "rev-vdW-DF2": 3.68, "RPBE": 2.14, "ωB97M-V": 4.53}, {"member": "α-AlF₃(01-12) at its fivefold site", "note": "[surface] + 2 CF₃COOH → [vacancy] + AlF(CF₃COO)₂ + 2 HF. In r²SCAN+rVV10 the vacancy can heal by 0.7 eV.", "r²SCAN+rVV10": 5.61, "HSE06-D3(BJ)": 5.16, "rev-vdW-DF2": 4.8, "RPBE": 3.46, "ωB97M-V": 5.41}, {"member": "α-AlF₃(01-12) at its sixfold site", "note": "[surface] + 2 CF₃COOH → [vacancy] + AlF(CF₃COO)₂ + 2 HF. In r²SCAN+rVV10 the vacancy can heal by 0.8 eV.", "r²SCAN+rVV10": 5.67, "HSE06-D3(BJ)": 5.23, "rev-vdW-DF2": 4.86, "RPBE": 3.54, "ωB97M-V": 5.47}, {"member": "α-AlF₃(01-12) with one added AlF₃ unit", "note": "[surface] + 2 CF₃COOH → [vacancy] + AlF(CF₃COO)₂ + 2 HF.", "r²SCAN+rVV10": 3.42, "HSE06-D3(BJ)": 3.12, "rev-vdW-DF2": 2.9, "RPBE": 2.04, "ωB97M-V": 3.26}, {"member": "β-ZrF₄(100)", "note": "[surface] + 2 CF₃COOH → [vacancy] + ZrF₂(CF₃COO)₂ + 2 HF.", "r²SCAN+rVV10": 3.89, "HSE06-D3(BJ)": 3.59, "rev-vdW-DF2": 3.13, "RPBE": 1.56, "ωB97M-V": 3.9}, {"member": "β-ZrF₄(100) with one added ZrF₄ unit", "note": "[surface] + 2 CF₃COOH → [vacancy] + ZrF₂(CF₃COO)₂ + 2 HF. It starts from a rebuilt surface, 0.06 eV below the prepared one in r²SCAN+rVV10, in which the Zr atom has 6 F as neighbours. HSE06-D3(BJ), rev-vdW-DF2 and above all RPBE put the prepared surface below the rebuilt one, which shifts their values wherever only one side is rebuilt.", "r²SCAN+rVV10": 2.53, "HSE06-D3(BJ)": 2.02, "rev-vdW-DF2": 1.78, "RPBE": 0.04, "ωB97M-V": 2.52}], "agreement": {"margin": 0.03, "all methods but RPBE": {"on_each_member's_sign": {"agree": 21, "disagree": 0}, "on_each_pair's_order": {"agree": 192, "disagree": 13, "too_close_to_tell": 5}}, "all methods": {"on_each_member's_sign": {"agree": 21, "disagree": 0}, "on_each_pair's_order": {"agree": 163, "disagree": 44, "too_close_to_tell": 3}}, "HSE06-D3(BJ) against r²SCAN+rVV10": {"on_each_member's_sign": {"agree": 21, "disagree": 0}, "on_each_pair's_order": {"agree": 198, "disagree": 7, "too_close_to_tell": 5}, "mean_difference": -0.283, "mean_absolute_difference_as_percent_of_the_mean_size": 7.7, "mean_absolute_difference_in_changes_between_members_as_percent_of_their_mean_size": 18.4}, "rev-vdW-DF2 against r²SCAN+rVV10": {"on_each_member's_sign": {"agree": 21, "disagree": 0}, "on_each_pair's_order": {"agree": 196, "disagree": 8, "too_close_to_tell": 6}, "mean_difference": -0.694, "mean_absolute_difference_as_percent_of_the_mean_size": 16.1, "mean_absolute_difference_in_changes_between_members_as_percent_of_their_mean_size": 23.4}, "ωB97M-V against r²SCAN+rVV10": {"on_each_member's_sign": {"agree": 21, "disagree": 0}, "on_each_pair's_order": {"agree": 204, "disagree": 2, "too_close_to_tell": 4}, "mean_difference": -0.0633, "mean_absolute_difference_as_percent_of_the_mean_size": 2.4, "mean_absolute_difference_in_changes_between_members_as_percent_of_their_mean_size": 10.1}, "RPBE against r²SCAN+rVV10": {"on_each_member's_sign": {"agree": 21, "disagree": 0}, "on_each_pair's_order": {"agree": 167, "disagree": 38, "too_close_to_tell": 5}, "mean_difference": -1.89, "mean_absolute_difference_as_percent_of_the_mean_size": 43.9, "mean_absolute_difference_in_changes_between_members_as_percent_of_their_mean_size": 62.1}}}, {"quantity": "the energy of the whole removal from the bulk crystal, in eV", "methods_and_checks": ["A model of a step in thermal atomic layer etching. Materials and reagents are varied systematically, so this pair needn't be a known or workable etch. Each value is the energy of its equation's right side less the left, so a large positive one is a very unfavourable step. What isn't in square brackets is a gas. Each gas is the one written molecule, though some would condense or form dimers, as those of Al and Ga do strongly. Plane-wave PAW DFT, with no zero-point terms. Learned potentials proposed the structures, r²SCAN+rVV10 converged them, and any other method is a single point on those. RPBE has no dispersion term, so can put a state that dispersion binds, as it does a large adsorbed molecule, far too high. This sort missed our check against the temperatures at which chlorosilanes and TiCl₄ begin to etch fluoride powders, which tests only an order. Over 17 cases, the energy of an atom's whole removal from one flat face in r²SCAN+rVV10 put 28 of 38 like pairs (74%) in the measured order, where the mark was 75% and chance gives 50%. Those cases rest on seven slabs, and no other ligand or sort of surface was tested. With two or more ligands on the atom, one search alone can miss a far lower form. "], "members": [{"member": "GaF₃(01-12) at its fivefold site", "note": "[Ga's share of the crystal] + 2 CF₃COOH → GaF(CF₃COO)₂ + 2 HF. It doesn't depend on the face.", "r²SCAN+rVV10": 2.49, "HSE06-D3(BJ)": 2.16, "rev-vdW-DF2": 1.91, "RPBE": 1.07, "ωB97M-V": 2.38}, {"member": "HfF₄(100)", "note": "[Hf's share of the crystal] + 2 CF₃COOH → HfF₂(CF₃COO)₂ + 2 HF. It doesn't depend on the face.", "r²SCAN+rVV10": 3.09, "HSE06-D3(BJ)": 2.79, "rev-vdW-DF2": 2.48, "RPBE": 1.33, "ωB97M-V": 3.08}, {"member": "InF₃(01-12)", "note": "[In's share of the crystal] + 2 CF₃COOH → InF(CF₃COO)₂ + 2 HF. It doesn't depend on the face.", "r²SCAN+rVV10": 2.68, "HSE06-D3(BJ)": 2.42, "rev-vdW-DF2": 2.11, "RPBE": 1.38, "ωB97M-V": 2.59}, {"member": "LaF₃(0001)", "note": "[La's share of the crystal] + 2 CF₃COOH → LaF(CF₃COO)₂ + 2 HF. It doesn't depend on the face.", "r²SCAN+rVV10": 4.18, "HSE06-D3(BJ)": 3.96, "rev-vdW-DF2": 3.65, "RPBE": 2.31, "ωB97M-V": 4.26}, {"member": "MgF₂(110)", "note": "[Mg's share of the crystal] + 2 CF₃COOH → Mg(CF₃COO)₂ + 2 HF. It doesn't depend on the face.", "r²SCAN+rVV10": 3.43, "HSE06-D3(BJ)": 3.28, "rev-vdW-DF2": 3.04, "RPBE": 2.36, "ωB97M-V": 3.29}, {"member": "ScF₃(100) at its fivefold site", "note": "[Sc's share of the crystal] + 2 CF₃COOH → ScF(CF₃COO)₂ + 2 HF. It doesn't depend on the face. Its own record lists a doubt.", "r²SCAN+rVV10": 3.29, "HSE06-D3(BJ)": 3.24, "rev-vdW-DF2": 2.94, "RPBE": 2.38, "ωB97M-V": 3.33}, {"member": "SnF₄(001)", "note": "[Sn's share of the crystal] + 2 CF₃COOH → SnF₂(CF₃COO)₂ + 2 HF. It doesn't depend on the face.", "r²SCAN+rVV10": 1.79, "HSE06-D3(BJ)": 1.53, "rev-vdW-DF2": 1.24, "RPBE": 0.4, "ωB97M-V": 1.72}, {"member": "SrF₂(111)", "note": "[Sr's share of the crystal] + 2 CF₃COOH → Sr(CF₃COO)₂ + 2 HF. It doesn't depend on the face.", "r²SCAN+rVV10": 3.52, "HSE06-D3(BJ)": 3.44, "rev-vdW-DF2": 3.24, "RPBE": 2.48, "ωB97M-V": 3.46}, {"member": "ZnF₂(110)", "note": "[Zn's share of the crystal] + 2 CF₃COOH → Zn(CF₃COO)₂ + 2 HF. It doesn't depend on the face.", "r²SCAN+rVV10": 2.37, "HSE06-D3(BJ)": 2.1, "rev-vdW-DF2": 1.86, "RPBE": 1.13, "ωB97M-V": 2.25}, {"member": "α-AlF₃(01-12) at its fivefold site", "note": "[Al's share of the crystal] + 2 CF₃COOH → AlF(CF₃COO)₂ + 2 HF. It doesn't depend on the face.", "r²SCAN+rVV10": 3.34, "HSE06-D3(BJ)": 3.06, "rev-vdW-DF2": 2.88, "RPBE": 2.04, "ωB97M-V": 3.2}, {"member": "α-AlF₃(01-12) at its sixfold site", "note": "[Al's share of the crystal] + 2 CF₃COOH → AlF(CF₃COO)₂ + 2 HF. It doesn't depend on the face.", "r²SCAN+rVV10": 3.34, "HSE06-D3(BJ)": 3.06, "rev-vdW-DF2": 2.88, "RPBE": 2.04, "ωB97M-V": 3.2}, {"member": "α-AlF₃(01-12) with one added AlF₃ unit", "note": "[Al's share of the crystal] + 2 CF₃COOH → AlF(CF₃COO)₂ + 2 HF. It doesn't depend on the face.", "r²SCAN+rVV10": 3.34, "HSE06-D3(BJ)": 3.06, "rev-vdW-DF2": 2.88, "RPBE": 2.04, "ωB97M-V": 3.2}, {"member": "β-ZrF₄(100)", "note": "[Zr's share of the crystal] + 2 CF₃COOH → ZrF₂(CF₃COO)₂ + 2 HF. It doesn't depend on the face.", "r²SCAN+rVV10": 3.03, "HSE06-D3(BJ)": 2.77, "rev-vdW-DF2": 2.45, "RPBE": 1.29, "ωB97M-V": 3.03}, {"member": "β-ZrF₄(100) with one added ZrF₄ unit", "note": "[Zr's share of the crystal] + 2 CF₃COOH → ZrF₂(CF₃COO)₂ + 2 HF. It doesn't depend on the face.", "r²SCAN+rVV10": 3.03, "HSE06-D3(BJ)": 2.77, "rev-vdW-DF2": 2.45, "RPBE": 1.29, "ωB97M-V": 3.03}], "agreement": {"margin": 0.03, "all methods but RPBE": {"on_each_member's_sign": {"agree": 14, "disagree": 0}, "on_each_pair's_order": {"agree": 81, "disagree": 4, "too_close_to_tell": 6}}, "all methods": {"on_each_member's_sign": {"agree": 14, "disagree": 0}, "on_each_pair's_order": {"agree": 74, "disagree": 11, "too_close_to_tell": 6}}, "HSE06-D3(BJ) against r²SCAN+rVV10": {"on_each_member's_sign": {"agree": 14, "disagree": 0}, "on_each_pair's_order": {"agree": 82, "disagree": 3, "too_close_to_tell": 6}, "mean_difference": -0.234, "mean_absolute_difference_as_percent_of_the_mean_size": 7.6, "mean_absolute_difference_in_changes_between_members_as_percent_of_their_mean_size": 13.1}, "rev-vdW-DF2 against r²SCAN+rVV10": {"on_each_member's_sign": {"agree": 14, "disagree": 0}, "on_each_pair's_order": {"agree": 82, "disagree": 3, "too_close_to_tell": 6}, "mean_difference": -0.494, "mean_absolute_difference_as_percent_of_the_mean_size": 16.1, "mean_absolute_difference_in_changes_between_members_as_percent_of_their_mean_size": 17.2}, "ωB97M-V against r²SCAN+rVV10": {"on_each_member's_sign": {"agree": 14, "disagree": 0}, "on_each_pair's_order": {"agree": 83, "disagree": 4, "too_close_to_tell": 4}, "mean_difference": -0.0643, "mean_absolute_difference_as_percent_of_the_mean_size": 2.7, "mean_absolute_difference_in_changes_between_members_as_percent_of_their_mean_size": 13.1}, "RPBE against r²SCAN+rVV10": {"on_each_member's_sign": {"agree": 14, "disagree": 0}, "on_each_pair's_order": {"agree": 76, "disagree": 10, "too_close_to_tell": 5}, "mean_difference": -1.38, "mean_absolute_difference_as_percent_of_the_mean_size": 45.2, "mean_absolute_difference_in_changes_between_members_as_percent_of_their_mean_size": 51.8}}}]}